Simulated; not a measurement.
{"formula": "Sc4Cu2AgGa", "space_group": "R-3m", "property": "optical response and colour of a metal", "method": {"name": "r²SCAN", "program": "dft", "known_error": "In our tests on 21 metals, its reflectance near 633 nm missed the measured one by 4 percentage points in the median, but by 19 to 28 in copper, TiN and AuAl₂, and in an earlier test by 38 in VN."}, "notes": ["The spectrum is that of independent particles, without local fields or spin–orbit coupling. The free electrons' damping isn't calculated, but taken as 0.1 eV. The transitions between bands are smeared by 0.1 eV, and their lifetimes, which would smooth peaks and dips, are left out.", "A reflectance is a flat surface's at normal incidence, and the colour is that of its mirror reflection in daylight. They and ε are means over polarisations. The film is free-standing and has that mean ε, and the sunlight is AM1.5G. The sphere is far smaller than the wavelength, and a value for a range is a mean over photon energy.", "r²SCAN puts the filled d bands of Cu too high, so any transitions from them begin too low, in a true metal by some tenths of an eV.", "The lowest plasmon is taken as the first energy at which ε₁ rises through zero with an ε₂ under 2, or under 5 if that zero is sharp. The strongest peak of energy loss can lie far higher. Over 8 eV ε₁ often grazes zero, so the plasmon can be many eV wide, and another zero could have counted. Its energy hasn't been tested against measurement."], "values": {"unscreened_plasma_energy_of_free_electrons_eV": 4.54, "least_unscreened_plasma_energy_over_polarisations_eV": 4.33, "polarisation_of_plasmon_and_onset": "none, as they are those of the mean ε", "lowest_plasmon_eV": 12.92, "interband_onset_eV": null, "reflectance_percent": {"450 nm": 41, "550 nm": 39, "633 nm": 44, "650 nm": 44}, "permittivity_at_633_nm": {"ε1": 0.36, "ε2": 11}, "interband_ε2": {"0.5 eV": 36, "0.75 eV": 14, "1 eV": 9.9, "1.25 eV": 10, "1.5 eV": 11, "2 eV": 11, "3 eV": 9.7, "5 eV": 9.9}, "colour_CIELAB": {"L*": 70, "a*": 4, "b*": 0, "C*": 4}, "sunlight_absorbed_by_an_opaque_piece_percent": 47, "daylight_through_a_10_nm_film_percent": 40, "width_of_hyperbolic_range_eV": 0.0, "absorption_of_a_small_sphere_in_water_um2_per_um3": {"400 to 700 nm": 20, "700 to 1350 nm": 11}, "mean_interband_ε2_from_800_to_2500_nm": 13}, "structure": {"cell": {"a": 4.68, "c": 23.006}, "sites": [["Sc", "6c", 0, 0, 0.1263], ["Sc", "6c", 0, 0, 0.3762], ["Cu", "6c", 0, 0, 0.2499], ["Ag", "3a", 0, 0, 0], ["Ga", "3b", 0, 0, 0.5]], "relaxed_in": "r²SCAN", "starting_structure": "a calculated one from the Alexandria database"}, "ground_state": {"method": "r²SCAN", "program": "dft", "energy_above_hull_meV_per_atom": 24, "magnetic_order": "none"}, "notes_on_the_results": {"notes": ["The free electrons' plasma energy is 4.54 eV (4.6 across c and 4.3 along c). The mean ε₁ first rises through zero at 1.67 eV, but with an ε₂ of 12 that is too damped to count as a plasmon. The lowest zero that is sharp, or has little loss, is the plasmon at 12.92 eV.", "Up to 8 eV, the mean ε₂ of the transitions between bands has a local peak of 10 at 4.8 eV. It is already over 1 at 0.3 eV, the lowest energy that is looked at, so no onset is given. A clear window, in which it stays under 1 just above the plasmon, is looked for only where the plasmon lies under 5 eV.", "The absorption of a small sphere of it in water has no strong, clear peak between 0.5 and 5 eV, but rises to 49 μm² per μm³ by 5 eV. The sphere's plasmon needs ε₁ near −3.5 and a small ε₂.", "From 1.60 eV to 1.79 eV, ε₁ is negative for one polarisation and positive for another, and that is the widest of several such stretches. But to count as hyperbolic it has to be larger in size than ε₂ in both, and no such range is 0.05 eV wide. Within that stretch it comes nearest at 1.69 eV, where ε is 0.40 + 12i across c and −0.64 + 12i along c."]}, "run_times": {"this_property": ["r²SCAN single point with independent-particle optics (8 atoms, 500 k-points, 121 bands, k·p interpolation between the k-points): 68 s on 4 vCPUs (AMD EPYC)."]}}